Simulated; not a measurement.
{"formula": "SiAs2", "space_group": "Pa-3", "property": "relaxed structure and ground state", "method": {"name": "rVV10", "program": "VASP 6.6.1", "in_general": "The crystal is relaxed with density functional theory in VASP, a plane-wave PAW code, using rVV10, a nonlocal van der Waals functional, with spin. DFT starts from a learned potential's guess (PET-MAD or PET-OMat) where that lies near the starting structure, and from the starting structure too where the guess goes far. A few collinear magnetic orders are tried wherever a moment survives, and the relaxation keeps the starting symmetry unless such an order lowers it. All this is at 0 K, for perfectly ordered crystals, without zero-point energy, spin–orbit coupling or a Hubbard U. VASP gives the energies, forces and stresses, and our own optimiser moves the atoms and the cell, with the stress corrected for the finite cutoff."}, "values": {"volume_Å3_per_atom": 19.74, "density_g_per_cm3": 4.99, "formation_energy_eV_per_atom": 0.118, "band_gap_eV": 0.0, "magnetic_order": "none"}, "structure": {"cell": {"a": 6.187}, "sites": [["Si", "4a", 0, 0, 0], ["As", "8c", 0.3849, 0.3849, 0.3849]], "relaxed_in": "rVV10", "starting_structure": "a calculated one from the Materials Project", "before_relaxation": {"space_group": "Pa-3", "cell": {"a": 6.104}, "sites": [["Si", "4a", 0, 0, 0], ["As", "8c", 0.3843, 0.3843, 0.3843]]}}, "notes_on_the_results": {"notes": ["Relaxed SiAs₂: space group Pa-3, 12 atoms in the primitive cell, 19.74 Å³ per atom, 4.99 g/cm³", "Neighbours: Si has 6 As at 2.59 Å [SiAs₆ octahedron, angles 86 to 94°]. As has 1 As at 2.47 Å and 3 Si at 2.59 Å.", "Formation energy: 0.118 eV per atom, from Si (space group Fd-3m) and grey As (space group R-3m).", "Magnetism: no moments survive from a start with parallel spins.", "Band gap (rVV10): none, so it is a metal. Its electrons could fill whole bands, but these overlap the next by at least 0.84 eV. The density of states at the Fermi level, averaged over about 0.1 eV, is 0.26 per eV per atom."]}, "run_times": {"this_calculation": ["VASP, rVV10 single point, 2 runs (12 atoms): 29 s (3×3×3 k-mesh, spin-polarised, light settings) and 53 s (250 k-points) on 16 vCPUs.", "The learned potential PET-OMat, finite-difference Hessian to precondition DFT's relaxation (12 atoms): 9 s on 4 vCPUs (Intel Xeon).", "VASP, rVV10 relaxation (12 atoms, 5×5×5 k-mesh, 4 steps): 2.0 min on 16 vCPUs (AMD EPYC).", "VASP, rVV10 single point with band energies (12 atoms, 250 k-points, bands at 35 k-points): 76 s on 16 vCPUs (AMD EPYC).", "Together these used 75 vCPU-minutes."]}}